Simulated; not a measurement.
{"formula": "Ba2VN3", "space_group": "Cmce", "property": "point defect", "of": {"defect": "N vacancy", "site": ["N", "8f", 0, 0.0961, 0.3658]}, "method": {"name": "HSE06 supercell at one k-point, with the atoms held where r²SCAN left them after a search in PBEsol, and corrected for its size", "program": "VASP 6.6.1, with our DFT code for the band gap and the permittivities, and pydefect 0.10.1 for the correction", "known_error": "Seven anion vacancies' levels were 0.5 eV from measured ones on average."}, "notes": ["The remaining notes are on the crystal's structure and ground state.", "The gap in r²SCAN is typically 20 to 30% too narrow, by our tests."], "caution": "Some of these results are doubtful; see the notes after them.", "structure": {"cell": {"a": 5.885, "b": 11.576, "c": 12.998}, "sites": [["Ba", "8f", 0, 0.0558, 0.1456], ["Ba", "8f", 0, 0.1411, 0.5775], ["V", "8f", 0, 0.245, 0.3321], ["N", "8e", 0.25, 0.277, 0.25], ["N", "8f", 0, 0.0961, 0.3658], ["N", "8f", 0, 0.1665, 0.9426]], "relaxed_in": "r²SCAN", "starting_structure": "a calculated one from the Materials Project"}, "values": {"host_band_gap_eV": 2.4, "stable_charges": [2, 1, 0], "further_charges_may_be_stable": true, "transition_levels": [{"charges": "+2/+1", "above_valence_band_eV": 0.9, "below_conduction_band_eV": 1.5}, {"charges": "+1/0", "above_valence_band_eV": 2.38, "below_conduction_band_eV": 0.02, "kind": "shallow donor"}]}, "ground_state": {"method": "r²SCAN", "program": "our DFT code", "energy_above_hull_meV_per_atom": 0, "magnetic_order": "none"}, "notes_on_the_results": {"notes": ["Charges from +3 to +1 were calculated, in a supercell of 72 atoms whose images lie 10.6 Å apart. There, at one mean-value k-point, away from Γ, VASP relaxed six defect structures with PBEsol, and then, with r²SCAN, the best at each charge that the defect held. A relaxation stops, often at its first step in the second functional, once it is predicted to gain under 4 meV more in the first or 8 meV in the second, and that gain is counted. One that runs out of steps may have up to 50 meV left. The size correction (after Kumagai and Oba) uses a static permittivity of 18 to 26 by axis. Of three sites it is on the one that is lowest at a charge of +3, by 0.16 and 1.12 eV in PBEsol. Its other charges were started only there, and on another site its levels may differ.", "VASP then ran HSE06 on three of the defect's structures and on the perfect cell, with the atoms held. Those are the states that were stable in r²SCAN or might become so, and the hybrid hasn't tested any other charge. The valence-band top is the perfect cell's highest level, moved by r²SCAN's step from its k-point to the true top, and the gap of 2.4 eV is HSE06's by our DFT code.", "As the Fermi level rises through the gap, the defect's charge goes from +2 to +1, then 0. (+2/+1) lies 0.90 eV above the valence-band top and 1.50 eV below the conduction-band bottom. (+1/0) is shallow: no supercell had that charge, and a hydrogen-like model with a calculated band mass of 0.66 free-electron masses binds it by roughly 0.02 eV. No negative state was found to be stable in the gap.", "Counting from the valence-band top, the study from r²SCAN's energies, in the same gap, has (+2/+1) at 0.95 eV; (+1/0) shallow, about 0.02 eV from the conduction-band bottom by a hydrogen-like model.", "At a charge of +2, with one unpaired electron and 68% of the atoms' spin on one V, its nearest V (at first 1.78 Å away) moves about 0.1 Å outwards. At a charge of +1, its nearest V (at first 1.78 Å away) moves about 0.15 Å outwards.", "At a charge of +2, HSE06 leaves a force of 0.7 eV/Å, net of any in the perfect cell, on an atom, so that state might gain up to some tenths of an eV by relaxing.", "No run was made at a charge of 0, so a deeper state there isn't ruled out. No run was made at a negative charge, since the search stops where PBEsol shows no level of the defect's own for more electrons, so such a state isn't ruled out.", "A shallow level's depth isn't the hybrid's own, since the model takes its mass and permittivity from the study in r²SCAN. HSE06 often makes so wide a gap too narrow, by a few tenths of an eV or, in the widest, by over 2 eV, so levels may lie further from one edge or both than is given, and one just inside the true gap may be missed.", "The remaining notes are on the crystal's structure and ground state.", "Learned potentials relaxed some other structures of this formula and put them higher, and DFT didn't calculate them, so one may still be lower."]}, "run_times": {"this_property": ["Our DFT code, r²SCAN single point (24 atoms, 24 k-points): 13 s on 4 vCPUs (AMD EPYC).", "Our DFT code, HSE06 single point with band energies (24 atoms, 24 k-points, bands at 1 k-point): 3.1 min on 16 vCPUs (AMD EPYC).", "Our DFT code, r²SCAN single point with band energies (24 atoms, 75 k-points, bands at 4 k-points): 8 s on 16 vCPUs (AMD EPYC).", "Our DFT code, r²SCAN DFPT Γ-point phonons, permittivity and Born charges with their ground state (24 atoms, 48 k-points, further k-points of its own for the field's response): 1.9 min on 16 vCPUs (AMD EPYC).", "pydefect, finite-size charge corrections, 13 runs: 2 to 3 s each on 4 vCPUs (AMD EPYC), summing to 27 s.", "Its runs, timed or not, include those on the perfect crystal, and the semilocal search for the defect's structures."]}}